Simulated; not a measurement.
{"formula": "SmPd2Al3", "space_group": "P6/mmm", "property": "sound speeds, the Debye temperature, and rough estimates of the thermal conductivity", "method": {"name": "Christoffel's equation for sound, starting from the crystal as relaxed in BEEF-vdW", "program": "VASP 6.6.1", "run_in": "BEEF-vdW", "by_quantity": ["Debye temperature, longitudinal speed of sound, transverse speed of sound: BEEF-vdW, from the elastic constants"], "in_general": "The elastic constants, from strained cells in the ground state's own method, give the speeds and the Debye temperature. Cahill's model gives the conductivity of a glass, and Slack's formula a rough one for the crystal, with no scattering calculated and the anharmonicity guessed from Poisson's ratio. In our test on 51 measured crystals, with r²SCAN's elastic constants, Slack's was typically off by a factor of 2.6, either way. The ground state's own program gives the stresses. Our own scripts fit the elastic constants to them, and apply the published formulas.", "caveats": ["Our PAW files hold the 4f electrons of Sm in the core, as those of a trivalent ion, so its 4f moments and levels are left out unless a method treats that shell by name."]}, "structure": {"cell": {"a": 5.445, "c": 4.267}, "sites": [["Sm", "1a", 0, 0, 0], ["Pd", "2c", "1/3", "2/3", 0], ["Al", "3g", 0.5, 0, 0.5]], "relaxed_in": "BEEF-vdW", "starting_structure": "a measured one from the Crystallography Open Database"}, "values": {"longitudinal_sound_speed_of_a_polycrystal_in_km/s": 5.3, "shear_sound_speed_of_a_polycrystal_in_km/s": 2.98, "Debye_mean_of_the_sound_speeds_in_km/s": 3.31, "highest_sound_speed_in_any_direction_in_km/s": 5.72, "lowest_sound_speed_in_any_direction_in_km/s": 2.88, "acoustic_impedance_of_a_polycrystal_in_MRayl": 35.7, "Debye_temperature_from_the_elastic_constants_in_K": 374, "least_lattice_thermal_conductivity_at_300_K_by_Cahill's_model_in_W/(m_K)": 0.82, "lattice_thermal_conductivity_at_300_K_by_Slack's_formula_in_W/(m_K)": null}, "notes_on_the_results": {"notes": ["Sound, from the elastic constants by VASP's BEEF-vdW: in a polycrystal 5.30 km/s lengthwise and 2.98 in shear, from a bulk modulus of 109 GPa, a shear modulus of 59.6 GPa and a density of 6.73 g/cm³. Its acoustic impedance is 35.7 MRayl.", "The three waves' speeds in km/s are 5.16, 2.97 and 2.88 along a; 5.72, 2.97 and 2.97 along c. Over all directions they range from 2.88 to 5.72.", "Debye temperature: 374 K, from a mean speed of 3.31 km/s, which is over the single crystal's directions and weights the slowest waves most.", "Cahill's model gives 0.82 W/(m K) at 300 K for the conductivity that its lattice would have as a glass, which is roughly the least that it could have.", "In BEEF-vdW it is a metal, whose electrons carry and scatter heat, so Slack's estimate is left out."]}, "run_times": {"this_calculation": ["The learned potential PET-OMat, finite-difference Hessian to precondition DFT's relaxation, 4 runs (6 atoms): 1 to 9 s each on 4 vCPUs (AMD EPYC), summing to 20 s.", "VASP, BEEF-vdW relaxation in a fixed cell for the elastic constants, 4 runs (6 atoms, 2,704 k-points): from 2.6 min (1 step) to 12 min (2 steps) on 16 vCPUs, summing to 26 min.", "Together these used 7.0 vCPU-hours."]}}